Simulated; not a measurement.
{"formula": "Cd4Te2SeS", "space_group": "I-42m", "property": "surface energy and band edges", "of": {"face": "(1 1 0)", "terminations": ["Cd2Te2, with Cd2SeS at 2.21 Å beneath it as cut", "Cd2SeS, with Cd2Te2 at 2.21 Å beneath it as cut"]}, "method": {"name": "r²SCAN+rVV10 on a slab, with HSE06 for the band edges that are marked so", "program": "dft", "known_error": "In our tests on ten faces, ionisation energies were on average 0.4 eV off in HSE06 and 0.8 in r²SCAN, and up to 1.1 and 1.7 too low (MgO), and seven faces' affinities 0.3 and 0.4 eV off on average, and up to 0.9 and 1.2; the surface energy is untested."}, "notes": ["The cut breaks 3.6 Cd–Te (2.79 Å), 1.8 Cd–S (2.57 Å) and 1.8 Cd–Se (2.68 Å) bonds per nm², for the two new faces together.", "The slab's two sides differ, so its energy and stress are their means, and any pair of numbers is in the order of the terminations.", "The slab is bare and stoichiometric. A learned potential (PET-OMat) chose its cut and starting positions, from which r²SCAN+rVV10 relaxed it, with its middle held. A reconstruction may have been missed.", "The remaining notes are on the crystal's structure and ground state.", "Without spin–orbit coupling, a narrow gap in r²SCAN+rVV10 of a compound of Sb, Te, Hg or Tl can be too wide as well as too narrow.", "With spin–orbit coupling a gap in r²SCAN+rVV10 is usually too narrow, so it needn't be nearer the real one than the gap without."], "values": {"mean_surface_energy_J_per_m2": 0.41, "ionisation_energy_eV": [5.8, 5.59], "electron_affinity_eV": [4.87, 4.67], "ionisation_energy_hse06_eV": [6.05, 5.83], "electron_affinity_hse06_eV": [4.67, 4.45], "mean_tensile_surface_stress_averaged_over_directions_N_per_m": 0.3, "outer_atoms_move_out_from_slab_middle_A": [{"Cd": -0.7, "Te": 0.31}, {"S": 0.03, "Cd": -0.42, "Se": 0.1}]}, "structure": {"cell": {"a": 6.262, "c": 12.422}, "sites": [["Cd", "8i", 0.2426, 0.2426, 0.3871], ["Te", "4d", 0, 0.5, 0.25], ["Se", "2a", 0, 0, 0], ["S", "2b", 0, 0, 0.5]], "relaxed_in": "r²SCAN+rVV10", "starting_structure": "a calculated one from the Alexandria database", "slab": {"atoms": 40, "thickness_A": 22.1, "surface_cell": {"a": 7.63, "b": 7.63, "gamma": 109.0}}}, "ground_state": {"method": "r²SCAN+rVV10", "program": "dft", "energy_above_hull_meV_per_atom": 26, "magnetic_order": "none"}, "notes_on_the_results": {"notes": ["The values leave out spin–orbit coupling, which takes the crystal's gap from 0.93 to 0.72 eV, and can move both band edges."]}, "run_times": {"this_property": ["The learned potential PET-OMat, first guess at the structure, which DFT may not use (8 atoms): 9 s on 4 vCPUs (AMD EPYC).", "The learned potential PET-OMat, screening and relaxations of candidate slabs, 3 runs (at most 128 atoms): from 24 s (1 face) to 3.5 min (13 faces) on 16 vCPUs, summing to 4.5 min.", "r²SCAN+rVV10 relaxation in a fixed cell, 6 runs (cell with vacuum): from 44 s (32 atoms, 16 k-points, 5 steps) to 2.5 min (64 atoms, 8 k-points, 5 steps) on 16 vCPUs (AMD EPYC), summing to 7.4 min.", "r²SCAN+rVV10 single point, 13 runs: from 12 s (24 atoms, 9 k-points, cell with vacuum) to 2.5 min (32 atoms, 81 k-points, cell with vacuum) on 16 vCPUs, summing to 12 min.", "r²SCAN+rVV10 single point, 3 runs: from 23 s (8 atoms, 128 k-points) to 43 s (24 atoms, 9 k-points, cell with vacuum) on 4 vCPUs (AMD EPYC), summing to 96 s.", "r²SCAN+rVV10 single point with band energies, 3 runs (cell with vacuum): from 71 s (40 atoms, 16 k-points, bands at 13 k-points) to 3.8 min (64 atoms, 10 k-points, bands at 14 k-points) on 16 vCPUs (AMD EPYC), summing to 6.2 min.", "r²SCAN+rVV10 single point with band energies (8 atoms, 75 k-points, bands at 1 k-point): 12 s on 4 vCPUs (AMD EPYC).", "HSE06 single point with band energies (8 atoms, 75 k-points, bands at 1 k-point): 24 s on 16 vCPUs (AMD EPYC).", "HSE06 single point (40 atoms, 3 k-points, cell with vacuum): 15 min on 32 vCPUs (AMD EPYC).", "HSE06 single point, 2 runs (24 atoms, 9 k-points, cell with vacuum): 14 to 20 min each on 16 vCPUs (AMD EPYC).", "Together these used 25 vCPU-hours.", "These runs were for 3 cuts of its faces together."]}}